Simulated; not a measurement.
{"formula": "SrBiO3", "space_group": "R-3", "property": "optical response and colour of a metal", "method": {"name": "r²SCAN", "program": "dft", "known_error": "In our tests on 21 metals, its reflectance near 633 nm missed the measured one by 4 percentage points in the median, but by 19 to 28 in copper, TiN and AuAl₂, and in an earlier test by 38 in VN."}, "notes": ["The spectrum is that of independent particles, without local fields or spin–orbit coupling. The free electrons' damping isn't calculated, but taken as 0.1 eV. The transitions between bands are smeared by 0.1 eV, and their lifetimes, which would smooth peaks and dips, are left out.", "A reflectance is a flat surface's at normal incidence, and the colour is that of its mirror reflection in daylight. They and ε are means over polarisations. The film is free-standing and has that mean ε, and the sunlight is AM1.5G. The sphere is far smaller than the wavelength, and a value for a range is a mean over photon energy. The dip is the lowest clear local minimum from 390 to 750 nm, and its place is only rough."], "caution": "Some of these results are doubtful; see the notes after them.", "values": {"unscreened_plasma_energy_of_free_electrons_eV": null, "polarisation_of_plasmon_and_onset": "none, as they are those of the mean ε", "lowest_plasmon_eV": null, "interband_onset_eV": null, "reflectance_percent": {"450 nm": 16, "550 nm": 16, "633 nm": 12, "650 nm": 12}, "permittivity_at_633_nm": {"ε1": 4.3, "ε2": 0.03}, "dip_in_reflectance": {"wavelength_nm": 400, "reflectance_percent": 12}, "interband_ε2": {"0.5 eV": 19, "0.75 eV": 3.7, "1 eV": 0.84, "1.25 eV": 0.39, "1.5 eV": 0.18, "2 eV": 0.02, "3 eV": 1.3, "5 eV": 3.1}, "colour_CIELAB": {"L*": 46, "a*": -7, "b*": 0, "C*": 7}, "sunlight_absorbed_by_an_opaque_piece_percent": 81, "daylight_through_a_10_nm_film_percent": 89, "width_of_hyperbolic_range_eV": 0.47, "absorption_of_a_small_sphere_in_water_um2_per_um3": {"400 to 700 nm": 4.2, "700 to 1350 nm": 6.0}, "mean_interband_ε2_from_800_to_2500_nm": 3.2}, "structure": {"cell": {"a": 6.039, "c": 15.796}, "sites": [["Sr", "6c", 0, 0, 0.1332], ["Bi", "6c", 0, 0, 0.35], ["O", "18f", 0.0301, 0.3002, 0.2584]], "relaxed_in": "r²SCAN", "starting_structure": "a calculated one from the Open Quantum Materials Database"}, "ground_state": {"method": "r²SCAN", "program": "dft", "energy_above_hull_meV_per_atom": 93, "magnetic_order": "none"}, "notes_on_the_results": {"notes": ["In this method it is a semimetal, whose few free carriers depend on how the Fermi level is smeared. Their plasma energy comes out about 0.5 eV (0.6 across c and 0.1 along c), which is too rough to count as a value, and the plasmon gets none either.", "Up to 8 eV, the mean ε₂ of the transitions between bands has local peaks of 2.0 at 2.7 eV and 5.4 at 5.6 eV. It is already over 1 at 0.3 eV, the lowest energy that is looked at, so no onset is given. But it falls under 1 higher up. Counting only energies below 5 eV, it stays there longest from 0.97 eV, and that stretch ends at 2.37 eV.", "Between 0.5 and 5 eV, a small sphere of it in water absorbs with its most prominent peak at 0.94 eV, where its cross-section for each volume is 52 μm² per μm³ and ε is −3.2 + 1.2i for the polarisation that absorbs most. The sphere's plasmon needs ε₁ near −3.5 and a small ε₂.", "From 0.63 eV to 1.10 eV the crystal is hyperbolic: ε₁ is negative for one polarisation and positive for another, and in both larger in size than ε₂. The loss matters least at 0.92 eV, where ε is −3.7 + 1.4i across c and 4.4 + 0.96i along c. Its lower end is set by the negative ε₁, and just beyond it ε is −14 + 14i across c. Its upper end is set by the negative ε₁, and just beyond it ε is −0.43 + 0.46i across c.", "The remaining notes are on the crystal's structure and ground state.", "The crystal lies 93 meV per atom above another structure of this formula, a measured one (COD 1008815) in space group P2_1/c.", "The ground state's bands, in r²SCAN, touch or overlap only slightly, and that functional can close a real gap."]}, "run_times": {"this_property": ["r²SCAN single point with independent-particle optics (10 atoms, 6×6×6 k-mesh, 103 bands, k·p interpolation between the k-points): 36 s on 4 vCPUs (AMD EPYC)."]}}